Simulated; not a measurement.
{"formula": "MgS", "space_group": "R3m", "property": "refractive index and optical absorption", "method": {"name": "r²SCAN by independent particles, moved to HSE06's gap, without excitons, local fields, phonons or spin–orbit coupling", "program": "dft", "known_error": "In our tests on 54 crystals with direct gaps over 1.2 eV, it missed the refractive index measured below the gap by 3% on average, while Abbe numbers were about a quarter too high, and absorption near the edge was often only half the measured."}, "notes": ["The remaining notes are on the crystal's structure and ground state.", "The gap in r²SCAN is typically 20 to 30% too narrow, by our tests."], "structure": {"cell": {"a": 4.011, "c": 58.633}, "sites": [["Mg", "3a", 0, 0, 0], ["Mg", "3a", 0, 0, 0.111], ["Mg", "3a", 0, 0, 0.222], ["Mg", "3a", 0, 0, 0.389], ["Mg", "3a", 0, 0, 0.611], ["Mg", "3a", 0, 0, 0.8334], ["S", "3a", 0, 0, 0.0419], ["S", "3a", 0, 0, 0.1529], ["S", "3a", 0, 0, 0.2639], ["S", "3a", 0, 0, 0.4308], ["S", "3a", 0, 0, 0.6529], ["S", "3a", 0, 0, 0.8751]], "relaxed_in": "r²SCAN", "starting_structure": "a calculated one from the Alexandria database"}, "values": {"refractive_index_at_long_wavelengths": 1.97, "electronic_permittivity": 3.87, "refractive_index_at_589_nm": 2.02, "refractive_index_at_589_nm_by_polarisation": {"across c": 2.02, "along c": 2.03}, "birefringence_at_long_wavelengths": 0.005, "birefringence_at_589_nm": 0.006, "abbe_number": 25, "onset_of_direct_absorption_at_1_per_μm_eV": 4.56, "onset_above_band_gap_eV": 0.03, "onset_of_direct_absorption_at_10_per_μm_eV": 5.47, "direct_absorption_at_589_nm_per_μm": 0, "efficiency_of_an_ideal_solar_cell_0.5_μm_thick_by_direct_absorption_percent": 0.0}, "measured": ["Measured on MgS (rock-salt, Fm-3m): electronic permittivity 5.11.", "Measured on MgS (rock salt, Fm-3m): electronic permittivity 5.1.", "Measured on MgS (B1, Fm-3m): refractive index 2.271 (at 589 nm).", "Measured on MgS (Fm-3m): refractive index 2.271 (at 589 nm, 298 K).", "Measured on MgS (Fm-3m): refractive index 2.268 (at 589 nm, 298 K)."], "ground_state": {"method": "r²SCAN", "program": "dft", "energy_above_hull_meV_per_atom": 29, "magnetic_order": "none"}, "notes_on_the_results": {"notes": ["Every transition is moved up by 0.39 eV, which makes the least direct gap 4.53 eV, as in HSE06. That is also its band gap.", "The transition across r²SCAN's least direct gap, at Γ, is allowed: its Kane energy 2|p|²/m is 3.86 eV, as a mean over polarisations (0.00 across c and 12 along c). Another strong transition lies only 0.03 eV higher, and isn't counted.", "The polarisations' onsets lie close together: their spread, from where one reaches 1 per μm to where all do, is 0.03 eV.", "Up to 12 eV, the mean ε₂, smoothed, has peaks of 9.3 at 6.8 eV and 7.7 at 8.7 eV.", "The onsets share the error of HSE06's gap. In our tests on crystals other than halides to which it gave 4 to 6 eV, HSE06 missed 14 measured band gaps by 0.4 eV on average, nearly always too narrow, and 28 edges of absorption by as much, either way.", "The remaining notes are on the crystal's structure and ground state.", "The crystal lies 29 meV per atom above another structure of this formula, a measured one (COD 9008672) in space group Fm-3m."]}, "run_times": {"this_property": ["HSE06 single point with band energies (12 atoms, 25 k-points, bands at 3 k-points): 23 s on 16 vCPUs (AMD EPYC).", "r²SCAN single point with independent-particle optics, 2 runs (12 atoms, 100 k-points): 18 s (1 k-point for the optics, 27 empty bands) and 3.5 min (52 empty bands) on 4 vCPUs (AMD EPYC).", "Together these used 21 vCPU-minutes."]}}